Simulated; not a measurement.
{"formula": "Sr2AuSi2", "space_group": "C2/m", "property": "electric field gradients and quadrupole couplings", "method": {"name": "r²SCAN", "program": "dft", "known_error": "These runs use's own PAW data, which differ from the ground state's."}, "notes": ["The gradients are for atoms at rest. Vzz is the tensor's principal value of largest size. A coupling is the size of eQVzz/h, for the isotope's tabulated quadrupole moment Q (Stone, IAEA, INDC(NDS)-0833, 2021). A site's number counts its element's sites in the structure's order.", "Spin–orbit coupling is left out, which can move the gradients at and beside Au. In our tests it moved some heavy elements' by next to nothing, and Bi's in Bi₂Se₃ by over half."], "caution": "Some of these results are doubtful; see the notes after them.", "structure": {"cell": {"a": 11.566, "b": 4.448, "c": 11.155, "beta": 116.22}, "sites": [["Sr", "4i", 0.1043, 0, 0.4013], ["Sr", "4i", 0.2828, 0, 0.8475], ["Au", "4i", 0.444, 0, 0.1828], ["Si", "4i", 0.0336, 0, 0.9157], ["Si", "4i", 0.401, 0, 0.3957]], "relaxed_in": "r²SCAN", "starting_structure": "a calculated one from the Alexandria database"}, "values": {"sites": {"Sr1": {"Vzz_1e21_V_per_m2": -3.38, "asymmetry": 0.03, "isotope": "87Sr", "quadrupole_coupling_size_MHz": 24.9, "highest_NQR_line_MHz": 4.15}, "Sr2": {"Vzz_1e21_V_per_m2": -3.11, "asymmetry": 0.41, "isotope": "87Sr", "quadrupole_coupling_size_MHz": 22.9, "highest_NQR_line_MHz": 3.77}, "Au": {"Vzz_1e21_V_per_m2": 48.5, "asymmetry": 0.04, "Vzz_axis": "at 90° to its shortest bond (to Si)", "isotope": "197Au", "quadrupole_coupling_size_MHz": 641, "highest_NQR_line_MHz": 321}, "Si1": {"Vzz_1e21_V_per_m2": -1.07, "asymmetry": 0.34}, "Si2": {"Vzz_1e21_V_per_m2": 1.8, "asymmetry": 0.63}}}, "ground_state": {"method": "r²SCAN", "program": "dft", "energy_above_hull_meV_per_atom": 49, "magnetic_order": "none"}, "notes_on_the_results": {"notes": ["By Löwdin's projections in the DFT code, Au's d orbitals hold 9.58 electrons, and dxy + dx²−y² − (dxz + dyz)/2 − dz² is −0.05, with z along the axis of Vzz. These counts move charge from anions to cations, so they compare only between sites with like neighbours, and to about 0.03 electron. A positive imbalance makes Vzz more positive, but uneven p orbitals, which aren't counted, often outweigh it.", "The gradient at Au is less sure than the known error says. Those of linear gold(I) were 11 to 38% too small, and those of square-planar gold(III) up to 1.9 mm/s off, most of all where the measured one is near zero.", "At Sr1, Sr2, Si1 and Si2, a coarser mesh of k-points may change the gradient by up to a quarter, or by 0.04 × 10²¹ V/m² where it is small."]}, "run_times": {"this_property": ["r²SCAN single point with electric field gradients (10 atoms, 1,512 k-points): 25 s on 16 vCPUs (Intel Xeon).", "r²SCAN single point with electric field gradients on a coarser k-mesh as a check (10 atoms, 864 k-points): 2.9 min on 4 vCPUs (Intel Xeon).", "r²SCAN single point (10 atoms, 400 k-points): 19 s on 16 vCPUs (Intel Xeon).", "Together these used 23 vCPU-minutes."]}}